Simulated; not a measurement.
{"formula": "Mg2VN3", "space_group": "Cmc2_1", "property": "infrared spectrum", "method": {"name": "r²SCAN, from the harmonic vibrations at Γ and the Born charges", "program": "dft", "known_error": "In our tests of r²SCAN on 200 measured infrared and Raman lines of 41 crystals, half of the frequencies were within 1.6% and nine in ten within 7%, soft ones worst, but no intensity was compared with a measurement."}, "notes": ["By symmetry, the optical modes are 8A2, seen in Raman spectra alone; and 9A1 + 7B1 + 9B2, seen in both Raman and infrared spectra.", "Only a few kinds of bond are examined in naming a mode's motion, so it may also stretch others.", "The lines are at their harmonic, transverse frequencies. Stability away from Γ wasn't calculated. Intensities are areas, averaged over directions and for a mole of the formula as it's written. A relative one has the largest as 100, and is null where symmetry forbids the line. Brackets give the direction of the field that is absorbed. Only the main shares of the kinetic energy are given.", "The remaining notes are on the crystal's structure and ground state.", "The gap in r²SCAN is typically 20 to 30% too narrow, by our tests."], "caution": "Some of these results are doubtful; see the notes after them.", "structure": {"cell": {"a": 9.849, "b": 5.788, "c": 5.05}, "sites": [["Mg", "8b", 0.1648, 0.1661, 0], ["V", "4a", 0, 0.3361, 0.4943], ["N", "4a", 0, 0.3641, 0.1296], ["N", "8b", 0.1484, 0.1839, 0.5824]], "relaxed_in": "r²SCAN", "starting_structure": "a calculated one from the Materials Project"}, "values": {"infrared_active_lines": 25, "strongest_line_cm-1": 690, "its_intensity_km_per_mol": 1874, "total_intensity_km_per_mol": 7846, "highest_polar_longitudinal_frequency_cm-1": 928, "lines": [{"frequency_cm-1": 202, "symmetry": "A2", "relative_intensity": null, "raman_active": true, "kinetic_energy": "Mg 49%, N 30%, V 21%"}, {"frequency_cm-1": 205, "symmetry": "A1 (∥ c)", "relative_intensity": 0, "raman_active": true, "kinetic_energy": "Mg 44%, N 28%, V 28%"}, {"frequency_cm-1": 261, "symmetry": "B1 (∥ a)", "relative_intensity": 0, "raman_active": true, "kinetic_energy": "Mg 93%"}, {"frequency_cm-1": 262, "symmetry": "A2", "relative_intensity": null, "raman_active": true, "kinetic_energy": "Mg 92%"}, {"frequency_cm-1": 274, "symmetry": "A1 (∥ c)", "relative_intensity": 12, "raman_active": true, "kinetic_energy": "Mg 58%, V 34%"}, {"frequency_cm-1": 276, "symmetry": "A2", "relative_intensity": null, "raman_active": true, "kinetic_energy": "Mg 55%, V 26%, N 19%"}, {"frequency_cm-1": 285, "symmetry": "B2 (∥ b)", "relative_intensity": 2, "raman_active": true, "kinetic_energy": "Mg 67%, N 17%, V 16%"}, {"frequency_cm-1": 295, "symmetry": "B2 (∥ b)", "relative_intensity": 0, "raman_active": true, "kinetic_energy": "V 46%, Mg 39%, N 16%"}, {"frequency_cm-1": 333, "symmetry": "B1 (∥ a)", "relative_intensity": 5, "raman_active": true, "kinetic_energy": "Mg 64%, N 30%"}, {"frequency_cm-1": 339, "symmetry": "A2", "relative_intensity": null, "raman_active": true, "kinetic_energy": "Mg 43%, N 34%, V 23%"}, {"frequency_cm-1": 351, "symmetry": "B2 (∥ b)", "relative_intensity": 9, "raman_active": true, "kinetic_energy": "Mg 75%"}, {"frequency_cm-1": 356, "symmetry": "A1 (∥ c)", "relative_intensity": 4, "raman_active": true, "kinetic_energy": "Mg 88%"}, {"frequency_cm-1": 369, "symmetry": "B1 (∥ a)", "relative_intensity": 6, "raman_active": true, "kinetic_energy": "Mg 65%, V 25%"}, {"frequency_cm-1": 382, "symmetry": "A1 (∥ c)", "relative_intensity": 3, "raman_active": true, "kinetic_energy": "Mg 47%, V 44%"}, {"frequency_cm-1": 388, "symmetry": "B2 (∥ b)", "relative_intensity": 7, "raman_active": true, "kinetic_energy": "Mg 60%, V 29%"}, {"frequency_cm-1": 428, "symmetry": "A2", "relative_intensity": null, "raman_active": true, "kinetic_energy": "N 66%, Mg 33%"}, {"frequency_cm-1": 437, "symmetry": "B1 (∥ a)", "relative_intensity": 18, "raman_active": true, "kinetic_energy": "N 74%, Mg 25%"}, {"frequency_cm-1": 442, "symmetry": "A1 (∥ c)", "relative_intensity": 32, "raman_active": true, "kinetic_energy": "N 73%, Mg 16%"}, {"frequency_cm-1": 465, "symmetry": "B1 (∥ a)", "relative_intensity": 3, "raman_active": true, "kinetic_energy": "N 92%"}, {"frequency_cm-1": 471, "symmetry": "A2", "relative_intensity": null, "raman_active": true, "kinetic_energy": "N 91%"}, {"frequency_cm-1": 499, "symmetry": "B2 (∥ b)", "relative_intensity": 0, "raman_active": true, "kinetic_energy": "N 80%"}, {"frequency_cm-1": 525, "symmetry": "A2", "relative_intensity": null, "raman_active": true, "kinetic_energy": "N 82%, Mg 18%"}, {"frequency_cm-1": 543, "symmetry": "B1 (∥ a)", "relative_intensity": 9, "raman_active": true, "kinetic_energy": "N 85%"}, {"frequency_cm-1": 549, "symmetry": "B2 (∥ b)", "relative_intensity": 6, "raman_active": true, "kinetic_energy": "N 80%, Mg 18%"}, {"frequency_cm-1": 565, "symmetry": "A1 (∥ c)", "relative_intensity": 0, "raman_active": true, "kinetic_energy": "N 89%"}, {"frequency_cm-1": 584, "symmetry": "A1 (∥ c)", "relative_intensity": 18, "raman_active": true, "kinetic_energy": "N 78%, V 20%", "motion": "stretches V–N"}, {"frequency_cm-1": 627, "symmetry": "A1 (∥ c)", "relative_intensity": 75, "raman_active": true, "kinetic_energy": "N 88%", "motion": "stretches V–N"}, {"frequency_cm-1": 651, "symmetry": "B2 (∥ b)", "relative_intensity": 2, "raman_active": true, "kinetic_energy": "N 81%, V 19%", "motion": "stretches V–N"}, {"frequency_cm-1": 690, "symmetry": "B2 (∥ b)", "relative_intensity": 100, "raman_active": true, "kinetic_energy": "N 74%, V 26%", "motion": "stretches V–N"}, {"frequency_cm-1": 767, "symmetry": "B1 (∥ a)", "relative_intensity": 100, "raman_active": true, "kinetic_energy": "N 73%, V 27%", "motion": "stretches V–N"}, {"frequency_cm-1": 767, "symmetry": "A2", "relative_intensity": null, "raman_active": true, "kinetic_energy": "N 73%, V 27%", "motion": "stretches V–N"}, {"frequency_cm-1": 855, "symmetry": "B2 (∥ b)", "relative_intensity": 2, "raman_active": true, "kinetic_energy": "N 99%", "motion": "stretches V–N"}, {"frequency_cm-1": 871, "symmetry": "A1 (∥ c)", "relative_intensity": 4, "raman_active": true, "kinetic_energy": "N 89%", "motion": "stretches V–N"}]}, "ground_state": {"method": "r²SCAN", "program": "dft", "energy_above_hull_meV_per_atom": 0, "magnetic_order": "none"}, "notes_on_the_results": {"notes": ["The second strongest line, at 767 cm⁻¹, is 100% as strong as the strongest, so a small error could make them change places.", "The Born charges, as means over directions and each element's atoms, are 2.14 for Mg, 3.70 for V and −2.66 for N. A line's dipole needn't follow from the mean Born charges, since their principal values run from −5.34 to −0.89 for N."]}, "run_times": {"this_property": ["r²SCAN DFPT Γ-point phonons, permittivity and Born charges with their ground state (12 atoms, 96 k-points, further k-points of its own for the field's response): 87 s on 4 vCPUs (Intel Xeon Platinum 8175M)."]}}